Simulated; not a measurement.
{"formula": "TlF3", "space_group": "Pnma", "property": "large polarons", "method": {"name": "r²SCAN, by Fröhlich's model and Feynman's solution of it, from the band masses, the Born charges and the vibrations at Γ", "program": "our DFT code", "known_error": "In our tests on six simple semiconductors and halides, the electrons' coupling lay within 20% of the value that follows from measurements in five (listed by Devreese, arXiv:cond-mat/0004497) and was half of it in CuCl (whose measured phonon we took from memory), and holes, edges of d or f bands and compounds of Pb, Bi or Po weren't tested."}, "notes": ["Spin–orbit coupling is left out. Where an edge is made of the levels of Tl, other than s levels, it can change that carrier's mass severalfold, and the other values change with the mass.", "Masses are in electron masses, at the polar phonons' energy from each band edge, and α is the Fröhlich coupling. The model leaves out short-range forces, which can trap a carrier whatever its α.", "Here k is in the reciprocal vectors of the cell that is given.", "The remaining notes are on the crystal's structure and ground state.", "The gap of a halide in r²SCAN is typically 25 to 35% too narrow, by our tests."], "caution": "The crystal's structure or ground state is in some doubt; see the notes after the results.", "structure": {"cell": {"a": 5.908, "b": 7.023, "c": 4.828}, "sites": [["Tl", "4c", 0.1296, 0.25, 0.04], ["F", "4c", 0.464, 0.25, 0.8682], ["F", "8d", 0.1627, 0.5675, 0.8405]], "relaxed_in": "r²SCAN", "starting_structure": "a measured one from the Crystallography Open Database"}, "values": {"electron_frohlich_coupling": 2.17, "electron_polaron_binding_meV": 92, "electron_polaron_mass_m_e": 0.49, "hole_frohlich_coupling": 11.2, "hole_polaron_binding_meV": null, "hole_polaron_mass_m_e": null, "mean_longitudinal_polar_phonon_meV": 41}, "ground_state": {"method": "r²SCAN", "program": "our DFT code", "energy_above_hull_meV_per_atom": 0, "magnetic_order": "none"}, "notes_on_the_results": {"notes": ["ε∞ is 3.46 and ε₀ is 12.8, and 1/ε∞ − 1/ε₀, as a mean over directions, is 0.209. The longitudinal polar modes that screen most lie between 21 and 63 meV. One mean stands for them only roughly.", "Electrons, at Γ: the conductivity mass is 0.32, and α uses ⟨√m⟩² = 0.32. Summed over the polar modes, α is 2.17, and with a mean phonon of 41 meV the length √(ħ/2mω) is 17.1 Å. The polaron is bound by 92.4 meV, and its mass is 0.49.", "Holes, at a point near k = (0.4, 0, 0.28): the conductivity mass is 7.0, and α uses ⟨√m⟩² = 8.8, over 2 bands. Summed over the polar modes, α is 11.23, and with a mean phonon of 42 meV the length √(ħ/2mω) is 3.2 Å. The polaron is bound by 675 meV, and its mass is 2500. With the band's anisotropy, the coupling adds to the polaron's mass, to first order, as α = 16.40 would in a round band. The bands' mixing, which is left out, would make the polaron heavier. By direction and band, the masses run from about 2.5 to 52 or more, so one mass stands for them only roughly. The polaron's binding and mass count as no value, since so strongly coupled a carrier may well trap itself and hop, which a large polaron's model doesn't describe.", "Each band within 0.12 eV of an edge is calculated out to 0.4 Å⁻¹ from it, and interpolated smoothly between the calculated directions. The conductivity mass is from the carriers' mean squared speed in those bands, by Boltzmann's weights. Their kT is set to two fifths of the phonons' energy, so that a parabolic band's current would be carried at that energy.", "For the coupling and the range of masses, a band is taken as a parabola in each direction, which understates α and the polaron's mass where it flattens further out. Where it doesn't reach the phonons' energy, the parabola is fitted where it comes nearest to that, and is rough. In the coupling, a split-off band counts by its Boltzmann factor at 300 K, or is left out if it's over 0.04 eV away and flat in some direction. A polaron's mass is the conductivity mass times the factor that Feynman's whole solution gives for the ellipsoid that best fits its band.", "The remaining notes are on the crystal's structure and ground state.", "Only estimates put some other structures of this formula higher, so one may still be lower. They rest partly on a stored DFT result in VASP's r²SCAN, shifted by a fit to the scale of our DFT code's r²SCAN, and partly on a structure that a learned potential relaxed, and DFT didn't."]}, "run_times": {"this_property": ["Our DFT code, r²SCAN DFPT Γ-point phonons, permittivity and Born charges with their ground state (16 atoms, 72 k-points, further k-points of its own for the field's response): 61 s on 16 vCPUs (Intel Xeon).", "Our DFT code, r²SCAN single point with band energies, 2 runs (16 atoms, 48 k-points): 12 s (bands at 1 k-point) and 14 s (bands at 56 k-points) on 4 vCPUs (Intel Xeon).", "Our DFT code, r²SCAN single point with band energies (16 atoms, 48 k-points, bands at 197 k-points): 6 s on 16 vCPUs (AMD EPYC).", "Together these used 20 vCPU-minutes."]}}